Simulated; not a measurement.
{"formula": "Na2CaCuF6", "space_group": "P2_1/c", "property": "magnetic ground state among collinear orders", "method": {"name": "r²SCAN+U (U = 3 eV on Cu)", "program": "dft", "known_error": "It can choose the wrong order, or give one to a crystal that really has none, and on three antiferromagnets of divalent Cu in our tests, r²SCAN with a U made the strongest coupling 1.3 to 1.9 times the measured one. Its competing phases and elements may have used any of our builds. Put on one zero, their energies agreed within 0.13 meV per atom in nine of ten, but about one magnetic run in fifty ended in another state."}, "notes": ["The moments are spins alone, and a site's is that within a sphere whose radius is about 0.4 of its atom's shortest bond.", "A label such as F2 counts that element's sites, in the structure's order.", "In our tests on five chlorides and bromides, the gap in r²SCAN with a U was up to 1.5 eV too narrow. We have tested no fluoride, whose gap may be several eV too narrow."], "caution": "Some of these results are doubtful; see the notes after them.", "values": {"magnetic_order": "ferromagnetic", "kind_of_order_is_decided_in_this_method": false, "net_moment_μB_per_formula_unit": 1.0, "magnetisation_T": 0.091, "site_moments_μB": {"Cu": 0.82, "F2": 0.04, "F3": 0.04}, "list_of_orders": [{"order": "spins opposed in none of the Cu–Cu pairs at 5.47 Å, half at 5.61 Å and all at 5.65 Å", "energy_meV_per_magnetic_atom": -0.1}, {"order": "spins opposed in all of the Cu–Cu pairs at 5.47 Å, none at 5.61 Å and none at 5.65 Å", "energy_meV_per_magnetic_atom": -0.1}, {"order": "spins opposed in all of the Cu–Cu pairs at 5.47 Å, half at 5.61 Å and none at 5.65 Å", "energy_meV_per_magnetic_atom": -0.1}, {"order": "spins opposed in all of the Cu–Cu pairs at 5.47 Å, all at 5.61 Å and none at 5.65 Å", "energy_meV_per_magnetic_atom": -0.1}, {"order": "parallel spins", "energy_meV_per_magnetic_atom": 0}]}, "structure": {"cell": {"a": 5.468, "b": 5.647, "c": 9.697, "beta": 120.68}, "sites": [["Na", "4e", 0.2846, 0.0601, 0.7589], ["Ca", "2a", 0, 0, 0], ["Cu", "2d", 0.5, 0, 0.5], ["F", "4e", 0.1127, 0.0686, 0.2508], ["F", "4e", 0.2963, 0.6876, 0.0753], ["F", "4e", 0.3918, 0.2164, 0.0676]], "relaxed_in": "r²SCAN+U (U = 3 eV on Cu)", "starting_structure": "a calculated one from the Alexandria database"}, "ground_state": {"method": "r²SCAN+U", "program": "dft", "energy_above_hull_meV_per_atom": 55}, "notes_on_the_results": {"notes": ["By their coarse meshes of k-points, the list's energies can be several meV off.", "The lowest orders that were compared lie within 1 meV per magnetic atom of each other, so in this method the crystal would order only below about 10 K, if at all, unless other pairs of spins couple more strongly.", "The magnetic order is undecided, since the lowest states are too close to rank with confidence. One of them has opposed spins and no net moment, and the values are for another.", "This is the lowest state found from nine collinear starts. The list's distances and energies, per Cu, are from rougher runs with fewer k-points, on the structure relaxed from parallel spins. The differences below zero are too small for those runs to tell, and the lowest had no final run. In the rougher runs, an opposed order at −0.1 meV per Cu has a gap in r²SCAN+U that is 0.10 eV wider than parallel spins'. The list leaves out further states, from 0.0 up.", "The electrons with a U may settle in several states, and this is the lowest that a search found in this cell."]}}